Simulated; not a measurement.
{"formula": "TiNiGa", "space_group": "P-6m2", "property": "Bader charges", "method": {"name": "r²SCAN, with Bader's analysis of the density", "program": "our DFT code", "known_error": "In our tests on over 100 crystals, our DFT code's and VASP's mean charges of an element differed by 0.01 e in the median, and by about 0.3 e at most, in perchlorates, where our DFT code's match a calculation with all the electrons."}, "notes": ["A Bader charge is not an oxidation state: in a salt it's usually smaller, and in an alloy it also counts how the atoms share the space.", "Our own script averages the atoms' charges, and gives any maximum of the density on a bond between two like atoms of a non-metal or metalloid to those atoms.", "Electrons between the atoms, as in an electride, count as an atom's unless the density has a maximum there.", "The remaining notes are on the crystal's structure and ground state.", "r²SCAN can give a metal moments that are too large, or that the real one lacks, and can choose the wrong order."], "structure": {"cell": {"a": 4.119, "c": 2.811}, "sites": [["Ti", "1a", 0, 0, 0], ["Ni", "1d", "1/3", "2/3", 0.5], ["Ga", "1f", "2/3", "1/3", 0.5]], "relaxed_in": "r²SCAN", "starting_structure": "a calculated one from the Alexandria database"}, "values": {"mean_charges_e": {"Ti": 1.33, "Ni": -0.82, "Ga": -0.51}, "mean_basin_volumes_Å3": {"Ti": 10.4, "Ni": 15.1, "Ga": 15.8}}, "ground_state": {"method": "r²SCAN", "program": "our DFT code", "energy_above_hull_meV_per_atom": 69, "magnetic_order": "ferromagnetic"}, "notes_on_the_results": {"notes": ["The remaining notes are on the crystal's structure and ground state.", "The crystal lies 69 meV per atom above another structure of this formula, a measured one (COD 1522447) in space group P-62m."]}, "run_times": {"this_property": ["Our DFT code, r²SCAN single point with Bader charges (3 atoms, 6,144 k-points, spin-polarised): 2.4 min on 4 vCPUs (Intel Xeon)."]}}